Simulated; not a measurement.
{"formula": "LaMgZn", "space_group": "P-62m", "property": "surface energy and work function", "of": {"face": "(1 0 -1 0)", "termination": "La, with Zn at 0.56 Å beneath it as cut"}, "method": {"name": "r²SCAN on a slab", "program": "dft", "known_error": "In our r²SCAN tests, work functions were 0.2 eV too low on average and up to 0.7 (37 faces of 16 crystals), and five elements' mean surface energies within 21% of measurement; compounds' are untested."}, "notes": ["The surface stress is rough: in our test on one face of a metal, it went from 0.8 to 1.9 N/m with the mesh and the thickness.", "The cut breaks 11.4 La–La (3.87 Å), 11.4 La–Mg (3.48 Å), 11.4 La–Zn (3.25 Å) and 5.7 Mg–Zn (2.91 Å) bonds per nm², for the two new faces together.", "The slab is bare and stoichiometric. A learned potential (PET-OMat) chose its cut and starting positions, from which r²SCAN relaxed it. A reconstruction may have been missed, and no other thickness was tried."], "structure": {"cell": {"a": 7.46, "c": 4.713}, "sites": [["La", "3f", 0.4207, 0, 0], ["Mg", "3g", 0.7631, 0, 0.5], ["Zn", "1a", 0, 0, 0], ["Zn", "2d", "1/3", "2/3", 0.5]], "relaxed_in": "r²SCAN", "starting_structure": "a calculated one from the Open Quantum Materials Database", "slab": {"atoms": 18, "thickness_A": 12.9, "surface_cell": {"a": 4.71, "b": 7.46, "gamma": 90.0}}}, "values": {"surface_energy_J_per_m2": 1.06, "work_function_eV": 2.75, "tensile_surface_stress_averaged_over_directions_N_per_m": 0.7, "outer_atoms_move_out_from_slab_middle_A": {"La": -0.16}}, "ground_state": {"method": "r²SCAN", "program": "dft", "energy_above_hull_meV_per_atom": 0, "magnetic_order": "none"}, "run_times": {"this_property": ["The learned potential PET-OMat, first guess at the structure, which DFT may not use (9 atoms): 8 s on 4 vCPUs (AMD EPYC).", "The learned potential PET-OMat, screening and relaxations of candidate slabs, 3 runs (at most 112 atoms): from 35 s (1 face) to 2.7 min (11 faces) on 16 vCPUs, summing to 4.0 min.", "r²SCAN relaxation in a fixed cell, 4 runs (cell with vacuum): from 25 s (18 atoms, 40 k-points, 5 steps) to 9.0 min (72 atoms, 15 k-points, 8 steps) on 16 vCPUs, summing to 11 min.", "r²SCAN single point, 5 runs: from 21 s (27 atoms, 64 k-points, cell with vacuum) to 5.3 min (72 atoms, 28 k-points, cell with vacuum) on 16 vCPUs, summing to 9.2 min.", "r²SCAN single point, 3 runs (9 atoms): from 28 s (896 k-points) to 3.5 min (1,127 k-points) on 4 vCPUs, summing to 5.7 min.", "Together these used 6.8 vCPU-hours.", "These runs were for 4 cuts of its faces together."]}}